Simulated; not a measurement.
{"formula": "YAu2Ga", "space_group": "R-3m", "property": "Mössbauer parameters", "of": {"nucleus": "197Au"}, "method": {"name": "r²SCAN", "program": "dft", "known_error": "Those of linear gold(I) were 11 to 38% too small, and those of square-planar gold(III) up to 1.9 mm/s off, most of all where the measured one is near zero."}, "notes": ["Spin–orbit coupling is left out, which can move the gradients at and beside Au. In our tests it moved some heavy elements' by next to nothing, and Bi's in Bi₂Se₃ by over half.", "The line was fitted to shifts from −1.47 to +2.45 mm/s, so one outside that range may be further off."], "values": {"sites": {"Au": {"isomer_shift_mm_per_s": null, "quadrupole_splitting_mm_per_s": 1.33, "Vzz_1e21_V_per_m2": 12.5, "asymmetry": 0, "Vzz_axis": "along c (towards a neighbouring Y)"}}}, "structure": {"cell": {"a": 4.587, "c": 13.228}, "sites": [["Y", "3a", 0, 0, 0], ["Au", "6c", 0, 0, 0.2282], ["Ga", "3b", 0, 0, 0.5]], "relaxed_in": "r²SCAN", "starting_structure": "a calculated one from the Alexandria database"}, "ground_state": {"method": "r²SCAN", "program": "dft", "energy_above_hull_meV_per_atom": 77, "magnetic_order": "none"}, "notes_on_the_results": {"notes": ["The parameters are for atoms at rest. Velocities are for the γ ray of 77.3 keV. The splitting has the sign of eQVzz, for the ground level's tabulated quadrupole moment Q of +547 mb (Stone, IAEA, INDC(NDS)-0833, 2021).", "At Au the isomer shift comes out as +4.97 mm/s.", "By Löwdin's projections in the DFT code, Au's d orbitals hold 9.61 electrons, and dxy + dx²−y² − (dxz + dyz)/2 − dz² is −0.02, with z along the axis of Vzz. These counts move charge from anions to cations, so they compare only between sites with like neighbours, and to about 0.03 electron. A positive imbalance makes Vzz more positive, but uneven p orbitals, which aren't counted, often outweigh it.", "The isomer shift is against a source in Pt, from the density at the nucleus by a straight line that is fitted to the measured shifts of 12 sites. It misses those by nearly a fifth of their range, so the shift isn't given as a value.", "The remaining notes are on the crystal's structure and ground state.", "Another structure of this formula, one from Alexandria in space group P6_3/mmc, lies 59 meV per atom below the crystal."]}, "run_times": {"this_property": ["r²SCAN single point with electric field gradients (4 atoms, 12,096 k-points): 69 s on 4 vCPUs (Intel Xeon).", "r²SCAN single point with electric field gradients on a coarser k-mesh as a check (4 atoms, 5,488 k-points): 48 s on 4 vCPUs (Intel Xeon).", "r²SCAN single point (4 atoms, 2,700 k-points): 16 s on 4 vCPUs (AMD EPYC).", "Together these used 8.9 vCPU-minutes."]}}